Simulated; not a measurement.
{"formula": "Sr2Pt3AuSb4", "space_group": "P-4m2", "property": "Bader charges", "method": {"name": "r²SCAN, with Bader's analysis of the density", "program": "our DFT code", "known_error": "In our tests on over 100 crystals, our DFT code's and VASP's mean charges of an element differed by 0.01 e in the median, and by about 0.3 e at most, in perchlorates, where our DFT code's match a calculation with all the electrons."}, "notes": ["Sites are numbered by element in the order of the structure's list, and are given only where an element's atoms differ by 0.05 e or more.", "A Bader charge is not an oxidation state: in a salt it's usually smaller, and in an alloy it also counts how the atoms share the space.", "Our own script averages the atoms' charges, and gives any maximum of the density on a bond between two like atoms of a non-metal or metalloid to those atoms.", "Electrons between the atoms, as in an electride, count as an atom's unless the density has a maximum there.", "The values leave out spin–orbit coupling."], "values": {"mean_charges_e": {"Sr": 1.46, "Pt": -1.1, "Au": -0.66, "Sb": 0.26}, "charges_of_unlike_sites_e": {"Pt1": -0.92, "Pt2": -1.18, "Sb1": 0.35, "Sb2": 0.35, "Sb3": 0.17}, "mean_basin_volumes_Å3": {"Sr": 19.4, "Pt": 26.4, "Au": 24.7, "Sb": 24.0}}, "structure": {"cell": {"a": 4.716, "c": 10.734}, "sites": [["Sr", "2g", 0, 0.5, 0.2417], ["Pt", "1a", 0, 0, 0], ["Pt", "2g", 0, 0.5, 0.621], ["Au", "1b", 0.5, 0.5, 0], ["Sb", "1c", 0.5, 0.5, 0.5], ["Sb", "1d", 0, 0, 0.5], ["Sb", "2g", 0, 0.5, 0.8662]], "relaxed_in": "r²SCAN", "starting_structure": "a calculated one from the Alexandria database"}, "ground_state": {"method": "r²SCAN", "program": "our DFT code", "energy_above_hull_meV_per_atom": 37, "magnetic_order": "none"}, "run_times": {"this_property": ["Our DFT code, r²SCAN single point with Bader charges (10 atoms, 384 k-points): 46 s on 4 vCPUs (AMD EPYC)."]}}